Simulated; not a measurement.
{"formula": "K2BaThS4", "space_group": "P2/m", "property": "relaxed structure and formation energy", "method": {"name": "r²SCAN+rVV10", "program": "our DFT code"}, "notes": ["A learned potential took the relaxation's first steps, and DFT finished it. No distortion of lower symmetry was looked for, except any that an order of spins or orbitals brings, so the crystal may be unstable against one.", "The values with spin–orbit coupling rest on a further run, with no atom moved. All the others leave it out. In our tests on ThN and ThTe, the coupling raised the formation energy by 0.01 eV per atom in our DFT code, but by 0.06 and 0.03 in VASP.", "The hull is built from a list of measured and predicted phases of these elements, in the same method. Most of those were relaxed by a learned potential and then loosely by DFT, which in a few left the potential's cell as it was.", "In our tests the cohesive energies of Th to Cm missed by up to 1 eV per atom.", "A label such as K1 counts that element's sites, in the structure's order.", "The formation energy is relative to bcc K, bcc Ba, fcc Th and orthorhombic S₈.", "Our list of phases has no other structure of this formula, so none was compared.", "Thorium has no stable isotope, so this crystal is radioactive.", "The gap in r²SCAN+rVV10 is typically 20 to 30% too narrow, by our tests."], "structure": {"cell": {"a": 7.662, "b": 4.322, "c": 7.661, "beta": 109.04}, "sites": [["K", "1a", 0, 0, 0], ["K", "1e", 0.5, 0.5, 0], ["Ba", "1f", 0, 0.5, 0.5], ["Th", "1g", 0.5, 0, 0.5], ["S", "2m", 0.2742, 0, 0.7159], ["S", "2n", 0.2869, 0.5, 0.289]], "relaxed_in": "r²SCAN+rVV10", "before_relaxation": {"source": "a calculated one from the Alexandria database", "space_group": "P2/m", "cell": {"a": 7.724, "b": 4.355, "c": 7.803, "beta": 109.01}, "sites": [["K", "1a", 0, 0, 0], ["K", "1e", 0.5, 0.5, 0], ["Ba", "1f", 0, 0.5, 0.5], ["Th", "1g", 0.5, 0, 0.5], ["S", "2m", 0.2754, 0, 0.7124], ["S", "2n", 0.2896, 0.5, 0.2931]]}}, "values": {"formation_energy_eV_per_atom": -2.07, "energy_above_hull_meV_per_atom": 31, "cohesive_energy_eV_per_atom": 4.91, "band_gap_eV": 2.65, "gap_is_direct": false, "least_direct_gap_eV": 2.66, "density_g_per_cm3": 3.99, "volume_Å3_per_atom": 29.97, "magnetic_order": "none", "formation_energy_with_spin_orbit_eV_per_atom": -2.07, "band_gap_with_spin_orbit_eV": 2.64, "least_direct_gap_with_spin_orbit_eV": 2.64, "dimensions_of_bonding": 3, "is_polar": false, "nearest_neighbours_Å": {"Th–S": 2.76, "Ba–S": 3.09, "K–S": 3.15}, "neighbours": {"K1": "6 S (4 at 3.35 and 2 at 3.48 Å) [KS₆ octahedron, angles 80 to 100°]", "K2": "6 S at 3.15 Å [KS₆ octahedron, angles 79 to 101°]", "Ba": "6 S (4 at 3.09 and 2 at 3.12 Å) [BaS₆ octahedron, angles 79 to 101°]", "Th": "6 S (2 at 2.76 and 4 at 2.87 Å) [ThS₆ octahedron, angles 82 to 98°]", "S1": "1 Th at 2.76 Å, 2 Ba at 3.09 Å and 3 K (2 at 3.15 and 1 at 3.48 Å)", "S2": "2 Th at 2.87 Å, 1 Ba at 3.12 Å and 3 K (1 at 3.15 and 2 at 3.35 Å)"}, "lowest_mixture_of_other_formulas": [{"formula": "K2ThS3", "space_group": "C2/m", "share_of_atoms": 0.75, "formation_energy_eV_per_atom": -1.986, "structure_is_from": "Alexandria"}, {"formula": "BaS", "space_group": "Fm-3m", "share_of_atoms": 0.25, "formation_energy_eV_per_atom": -2.448, "structure_is_from": "the Materials Project"}], "energy_above_that_mixture_meV_per_atom": 31}, "notes_on_the_results": {"notes": ["Through its 6 S, Ba shares edges with 2 Ba and 4 Th. Through its 6 S, Th shares edges with 4 Ba and 2 Th. That count leaves out K.", "No moments survive from a start with parallel spins.", "The band gap is indirect, from the zone-boundary point k = (0.5, 0, −0.5) to Γ. The least direct gap lies at Γ. Here k is in the reciprocal axes of the conventional cell."], "on_the_method": {"known_error": "On compounds with a large volume per atom in our tests, it missed measured formation enthalpies by 0.06 eV per atom and volumes by 1.7% on average. Its competing phases and elements may have used any of our builds. Put on one zero, their energies agreed within 0.13 meV per atom in nine of ten, but about one magnetic run in fifty ended in another state."}}, "run_times": {"relaxation_and_ground_state": ["The learned potential PET-MAD, first guess at the structure, which DFT may not use (8 atoms): 12 s on 4 vCPUs (AMD EPYC).", "Our DFT code, r²SCAN+rVV10 single point, 3 runs (8 atoms): from 6 s (32 k-points) to 11 s (150 k-points) on 4 vCPUs (Intel Xeon), summing to 28 s.", "Our DFT code, r²SCAN+rVV10 relaxation (8 atoms, 36 k-points, 5 steps): 15 s on 4 vCPUs (Intel Xeon).", "Our DFT code, r²SCAN+rVV10 single point with band energies (8 atoms, 36 k-points, bands at 108 k-points): 11 s on 16 vCPUs (Intel Xeon).", "Our DFT code, r²SCAN+rVV10 single point with band energies (8 atoms, 36 k-points, bands at 20 k-points): 9 s on 4 vCPUs (Intel Xeon).", "Our DFT code, r²SCAN+rVV10+SOC single point with band energies (8 atoms, 32 k-points, bands at 12 k-points): 8 s on 16 vCPUs (Intel Xeon).", "Together these used 9.3 vCPU-minutes."]}}